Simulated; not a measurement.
{"formula": "CuCm3SnS7", "space_group": "P6_3", "property": "relaxed structure and formation energy", "method": {"name": "r²SCAN", "program": "dft", "known_error": "On compounds of Pa to Cm in our tests, with or without rVV10, it missed over 50 measured formation enthalpies by 0.07 to 0.08 eV per atom and 147 volumes by 2.2% on average."}, "notes": ["DFT took every step of the relaxation. No distortion of lower symmetry was looked for, except any that an order of spins or orbitals brings, so the crystal may be unstable against one.", "The values with spin–orbit coupling rest on a further run, with no atom moved and the spins started along c. All the others leave it out. With Pa to Cm we haven't tested the coupling's effect on the formation energy against measurement, and it can differ much between functionals and between programs.", "The hull is built from a list of measured and predicted phases of these elements, in the same method. Most of those were relaxed by a learned potential and then loosely by DFT, which in a few left the potential's cell as it was.", "In our tests the cohesive energies of 22 transition metals missed by 0.4 eV per atom on average, and a compound carries its elements' errors in proportion.", "In our tests the cohesive energies of Th to Cm missed by up to 1 eV per atom.", "The density takes Cm's mass number as 247.", "A label such as S1 counts that element's sites, in the structure's order.", "Our list of phases has no other structure of this formula, so none was compared.", "Nearly all the compounds of Cm from which the hull is built are copies of like elements' compounds, so a missing competing phase is likelier than usual.", "Curium has no stable isotope, so this crystal is radioactive.", "The gap in r²SCAN is typically 20 to 30% too narrow, by our tests.", "r²SCAN can choose the wrong magnetic order, or give one to a crystal that really has none."], "caution": "Some of these results are doubtful; see the notes after them.", "values": {"formation_energy_eV_per_atom": -1.601, "energy_above_hull_meV_per_atom": 0, "cohesive_energy_eV_per_atom": 4.87, "band_gap_eV": 1.74, "gap_is_direct": false, "least_direct_gap_eV": 1.8, "density_g_per_cm3": 7.13, "volume_Å3_per_atom": 22.28, "magnetic_order": "ferrimagnetic", "kind_of_order_is_decided_in_this_method": false, "net_moment_μB_per_formula_unit": 7.0, "formation_energy_with_spin_orbit_eV_per_atom": -1.582, "band_gap_with_spin_orbit_eV": 1.73, "dimensions_of_bonding": 3, "is_polar": true, "nearest_neighbours_Å": {"Cu–S": 2.22, "Sn–S": 2.38, "Cm–S": 2.77}, "neighbours": {"Cu": "3 S at 2.22 Å, 2 Cu at 3.15 Å and 3 Cm at 3.18 Å [CuS₃ trigonal plane]", "Cm": "7 S at 2.77 to 3.18 Å and 1 Cu at 3.18 Å [1 more S at 3.73 Å]", "Sn": "4 S (1 at 2.38 and 3 at 2.40 Å) [SnS₄ tetrahedron, angles 101 to 117°]", "S1": "1 Sn at 2.38 Å and 3 Cm at 2.90 Å", "S2": "1 Sn at 2.40 Å and 3 Cm (1 at 2.90, 1 at 2.96 and 1 at 3.18 Å)", "S3": "1 Cu at 2.22 Å and 3 Cm (1 at 2.77, 1 at 2.81 and 1 at 2.85 Å)"}, "shortest_distances_of_other_pairs_Å": {"Cm–Sn": 3.79}, "lowest_mixture_of_other_formulas": [{"formula": "Cm2S3", "space_group": "Pnma", "share_of_atoms": 0.417, "formation_energy_eV_per_atom": -2.266, "structure_is_by_analogy": true}, {"formula": "Cm2SnS5", "space_group": "Pbam", "share_of_atoms": 0.333, "formation_energy_eV_per_atom": -1.606, "structure_is_by_analogy": true}, {"formula": "Cu3SnS4", "space_group": "I-42m", "share_of_atoms": 0.222, "formation_energy_eV_per_atom": -0.435, "structure_is_from": "Alexandria"}, {"formula": "SnS", "space_group": "Pnma", "share_of_atoms": 0.028, "formation_energy_eV_per_atom": -0.488, "structure_is_from": "the Materials Project"}], "energy_above_that_mixture_meV_per_atom": -12}, "structure": {"cell": {"a": 9.905, "c": 6.292}, "sites": [["Cu", "2a", 0, 0, 0], ["Cm", "6c", 0.1509, 0.3601, 0.3929], ["Sn", "2b", "1/3", "2/3", 0.8249], ["S", "2b", "1/3", "2/3", 0.2033], ["S", "6c", 0.0843, 0.5623, 0.6526], ["S", "6c", 0.1121, 0.2576, 0.969]], "relaxed_in": "r²SCAN", "before_relaxation": {"source": "a guess, made by putting other elements into another crystal's structure, with its cell estimated from like compounds, by learned potentials and a fit to DFT's volumes", "space_group": "P6_3", "cell": {"a": 9.974, "c": 6.146}, "sites": [["Cu", "2a", 0, 0, 0], ["Cm", "6c", 0.1416, 0.358, 0.429], ["Sn", "2b", "1/3", "2/3", 0.8595], ["S", "2b", "1/3", "2/3", 0.2467], ["S", "6c", 0.0856, 0.5689, 0.6834], ["S", "6c", 0.1055, 0.2574, 0.9844]]}}, "notes_on_the_results": {"notes": ["Through its 3 S, Cu shares edges with 3 Cm, and corners with 3 Cm. Through its 7 S, Cm shares edges with 1 Cu, 4 Cm and 1 Sn, and corners with 1 Cu, 6 Cm and 2 Sn. Through its 4 S, Sn shares edges with 3 Cm, and corners with 6 Cm.", "The formation energy is relative to fcc Cu, antiferromagnetic distorted double hcp Cm, grey Sn and orthorhombic S₈.", "The relaxed crystal is itself among the listed phases, one built by analogy with a form of Sm₃CuSnS₇.", "The magnetic order is undecided, since the lowest states are too close to rank with confidence.", "The gap depends on the order: in r²SCAN and on the same k-points, another state, with opposed spins and no net moment, has a gap that is 0.08 eV wider.", "The band gap runs from the top of the valence bands at a point near k = (0, 0, 0.36) in the majority spin to the bottom of the conduction bands at a point near k = (0, 0, 0.35) in the other. At their nearest, the two edges' k-points lie 0.01 Å⁻¹ apart. The least direct gap within one spin lies at a point near k = (0, 0, 0.36). Here k is in the reciprocal axes of the conventional cell."]}, "run_times": {"relaxation_and_ground_state": ["r²SCAN single point, 2 runs (24 atoms, 36 k-points, spin-polarised): 3.6 min (light settings) and 5.2 min on 4 vCPUs (Intel Xeon).", "r²SCAN single point, 18 runs (spin-polarised): from 40 s (24 atoms, 36 k-points, light settings) to 18 min (48 atoms, 48 k-points) on 16 vCPUs, summing to 59 min.", "r²SCAN relaxation (24 atoms, 36 k-points, spin-polarised, 8 steps): 6.5 min on 16 vCPUs (Intel Xeon).", "r²SCAN single point with band energies, 4 runs (24 atoms, spin-polarised): from 1.9 min (96 k-points, bands at 25 k-points) to 9.6 min (96 k-points, bands at 109 k-points) on 16 vCPUs, summing to 20 min.", "r²SCAN+SOC single point with band energies (24 atoms, 16 k-points, bands at 18 k-points): 13 min on 16 vCPUs (Intel Xeon).", "Together these used 27 vCPU-hours."]}}